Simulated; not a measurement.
{"formula": "C14H12N2O8", "space_group": "P-1", "property": "orbital make-up of the electronic states", "method": {"name": "r²SCAN+rVV10, with Löwdin's projections of the states", "program": "our DFT code", "known_error": "In our tests on 61 crystals, our DFT code and VASP agreed within 0.05 eV on a centre and 1 point on a share nine times in ten, but another choice of orbitals often changes a share by 10 to 60% of itself, and typically moves a centre by 0.1 eV, or by 0.3 for an early metal's d and 0.7 for a metal's p."}, "notes": ["Our DFT code projects the states on free atoms' orbitals, made orthogonal by Löwdin's method, and our own script averages over energy, so counts and shares are approximate.", "A shell's centre is the mean energy of the middle 80% of its filled states, over all its element's atoms, and its marks are the means around their 10% and 90% points. Its count includes its share of the bonds, so a formally empty shell has one too.", "Energies are from the valence-band top, and states are counted down to −12 eV. A shell may have gaps between its marks, so its centre is a mean and needn't be a level. Weight in a distant band can pull a mark far out, and the centre too.", "The shares of the highest filled and the lowest empty state are means over any states that are degenerate with them. Those within 0.3 eV can differ, since a flatter band nearby can outweigh that state.", "The rest of the states lies in shells that aren't named, such as most elements' outer s, or in no orbital, as between the atoms.", "The remaining notes are on the crystal's structure and ground state.", "In a crystal of molecules, the gap in r²SCAN+rVV10 was typically 35 to 45% narrower than by G₀W₀ in our tests."], "caution": "Some of these results are doubtful; see the notes after them.", "values": {"filled_shells": {"C 2p": {"electrons_per_atom": 2.5, "centre_eV": -5.47, "lower_mark_eV": -10.1, "upper_mark_eV": -1.7}, "H 1s": {"electrons_per_atom": 0.6, "centre_eV": -6.7, "lower_mark_eV": -10.4, "upper_mark_eV": -3.6}, "O 2p": {"electrons_per_atom": 4.7, "centre_eV": -3.32, "lower_mark_eV": -7.8, "upper_mark_eV": -0.4}, "N 2p": {"electrons_per_atom": 3.4, "centre_eV": -6.68, "lower_mark_eV": -11.0, "upper_mark_eV": -2.7}}, "shares_within_0.3_eV_of_the_valence_band_top_percent": {"O 2p": 85, "C 2p": 7, "the rest": 7}, "shares_within_0.3_eV_of_the_conduction_band_bottom_percent": {"C 2p": 73, "N 2p": 24, "O 2p": 1, "the rest": 3}, "shares_of_the_highest_filled_state_percent": {"O 2p": 85, "C 2p": 8, "the rest": 7}, "shares_of_the_lowest_empty_state_percent": {"C 2p": 72, "N 2p": 25, "O 2p": 1, "the rest": 3}}, "structure": {"cell": {"a": 3.587, "b": 9.712, "c": 10.355, "alpha": 116.48, "beta": 97.77, "gamma": 95.42}, "sites": [["C", "2i", 0.0453, 0.2106, 0.4924], ["C", "2i", 0.0327, 0.1876, 0.2567], ["C", "2i", 0.272, 0.3565, 0.5566], ["C", "2i", 0.2542, 0.3336, 0.3153], ["C", "2i", 0.3221, 0.7597, 0.1827], ["C", "2i", 0.3808, 0.4215, 0.4678], ["C", "2i", 0.4573, 0.7516, 0.044], ["H", "2i", 0.0702, 0.8858, 0.8599], ["H", "2i", 0.0572, 0.8427, 0.4438], ["H", "2i", 0.1606, 0.5414, 0.932], ["H", "2i", 0.2458, 0.9799, 0.6974], ["H", "2i", 0.3262, 0.3754, 0.2397], ["H", "2i", 0.3549, 0.4162, 0.6752], ["O", "2i", 0.0976, 0.6438, 0.1658], ["O", "2i", 0.33, 0.6206, 0.9208], ["O", "2i", 0.3318, 0.1416, 0.9535], ["O", "2i", 0.4492, 0.8831, 0.2997], ["N", "2i", 0.0656, 0.8697, 0.6542]], "relaxed_in": "r²SCAN+rVV10", "starting_structure": "a measured one from the Crystallography Open Database"}, "ground_state": {"method": "r²SCAN+rVV10", "program": "our DFT code", "energy_above_hull_meV_per_atom": 195, "magnetic_order": "none"}, "notes_on_the_results": {"notes": ["What a shell has below the lowest energy that is counted, as in the 2s bands of N, O and F, is left out, so its count can be short. That limit may run through a band here, so the marks and centres of C 2p, H 1s and N 2p may depend on it."]}, "run_times": {"this_property": ["Our DFT code, r²SCAN+rVV10 single point with density of states (36 atoms, 63 k-points, 672-point k-mesh for the density of states): 64 s on 16 vCPUs (AMD EPYC)."]}}